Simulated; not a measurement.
{"series": "Knocking Cl, kicked with any ligands of its own, off a rearranged form of bare β-Ga₂O₃(010), along the normal, after a modification (O replaced by 2 Cl)", "what_changes": "the coverage, and with it the site", "about": "These values are gathered from the members' own records, and the series may have further members that aren't given here. A pair of members is compared in the methods that have both. The methods disagree on it if two put it in opposite orders, each by more than any stated margin, and it's otherwise too close to tell if one is within that margin. Signs are counted likewise. A percentage is null where the mean size is within the margin. Agreement between methods doesn't show that they're right.", "quantities": [{"quantity": "the least kick that takes it off, in eV", "methods_and_checks": ["Molecular dynamics in r²SCAN in VASP, on few k-points, with each threshold found to within 3%. Where surfaces are compared, each has one site, chosen for its few bonds to the host, and beside a foreign atom if any is. It needn't be the easiest site. A group's atoms all get the same velocity, and the threshold for a recoil of just one of them could be quite different. A sample was searched again in other functionals. Three thresholds in r²SCAN were checked against electron-beam damage. A threshold's largest part is the energy to free an atom, which was checked by 24 elements' cohesive energies, without zero-point or spin–orbit terms. In r²SCAN those are a mean of 0.36 eV (6%) off, and the differences between elements 0.51 eV (25%), of which 94% have the right sign. The three thresholds meet the marks that were set beforehand, and those differences miss theirs, of 20%. Neither check has a surface of this sort, so it's unchecked."], "members": [{"member": "1 in the cell, or 0.7 per nm²: Cl from atom 119, with 2 bonds to Ga", "r²SCAN": 5.7}, {"member": "4 in the cell, or 2.9 per nm²: Cl from atom 122, with 1 bond to Ga", "r²SCAN": 4.91}]}, {"quantity": "the frozen removal energy, in eV", "methods_and_checks": ["In VASP, on few k-points. The energy to take the kicked atoms far away with every atom frozen, theirs and the slab's, as single points on the r²SCAN structure. The slab and the free atoms are each neutral, and each the lowest that a few starting spins led to. The other methods start from r²SCAN's electronic states, and only rVV10 has long-range dispersion. Nothing relaxes, so it's more than a desorption energy. It can't be measured."], "members": [{"member": "1 in the cell, or 0.7 per nm²: Cl from atom 119, with 2 bonds to Ga", "r²SCAN": 4.64, "r²SCAN+rVV10": 4.75, "PBEsol": 4.7, "RPBE": 4.12, "HSE06": 4.65}, {"member": "4 in the cell, or 2.9 per nm²: Cl from atom 122, with 1 bond to Ga", "r²SCAN": 4.06, "r²SCAN+rVV10": 4.17, "PBEsol": 4.29, "RPBE": 3.72, "HSE06": 4.05}], "agreement": {"margin": 0.1, "all methods": {"on_each_member's_sign": {"agree": 2, "disagree": 0}, "on_each_pair's_order": {"agree": 1, "disagree": 0}}, "r²SCAN+rVV10 against r²SCAN": {"on_each_member's_sign": {"agree": 2, "disagree": 0}, "on_each_pair's_order": {"agree": 1, "disagree": 0}, "mean_difference": 0.11, "mean_absolute_difference_as_percent_of_the_mean_size": 2.5, "mean_absolute_difference_in_changes_between_members_as_percent_of_their_mean_size": 0.0}, "PBEsol against r²SCAN": {"on_each_member's_sign": {"agree": 2, "disagree": 0}, "on_each_pair's_order": {"agree": 1, "disagree": 0}, "mean_difference": 0.145, "mean_absolute_difference_as_percent_of_the_mean_size": 3.3, "mean_absolute_difference_in_changes_between_members_as_percent_of_their_mean_size": 29.3}, "RPBE against r²SCAN": {"on_each_member's_sign": {"agree": 2, "disagree": 0}, "on_each_pair's_order": {"agree": 1, "disagree": 0}, "mean_difference": -0.43, "mean_absolute_difference_as_percent_of_the_mean_size": 9.9, "mean_absolute_difference_in_changes_between_members_as_percent_of_their_mean_size": 31.0}, "HSE06 against r²SCAN": {"on_each_member's_sign": {"agree": 2, "disagree": 0}, "on_each_pair's_order": {"agree": 1, "disagree": 0}, "mean_difference": 0.0, "mean_absolute_difference_as_percent_of_the_mean_size": 0.2, "mean_absolute_difference_in_changes_between_members_as_percent_of_their_mean_size": 3.4}}}]}